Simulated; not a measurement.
{"material": "amorphous SiO₂/largely crystalline HfO₂ with an oxide layer of Ba", "family": "dipole layers between amorphous silica and largely crystalline hafnia", "design": {"dopant": "Ba", "codopant": null, "share": 50}, "added_cations_1e14_per_cm2": {"Ba": 7.26}, "method": "Learned potentials made this structure. NEP89 quenched the two films, and PET-MAD relaxed them, and then, with every mass set to 25 u, melted the middle of the stack at 5000 K, held it at 3200 K for 4.5 ps, cooled it to 1400 K in 9 ps and then to 100 K, and relaxed it. r²SCAN at 500 eV (PAW, Γ point, dipole correction) then relaxed it for up to 12 steps, towards 0.12 eV/Å. Atoms tagged 0 stayed where the potentials put them, and those tagged 2 moved as one body. The undoped stacks' and crystalline oxides' values were calculated beforehand in the DFT code, with the same PAW files. A threshold shift is the vacuum step of a blank, which is the same stack with a layer of HfO₂, less this stack's.", "check_against_measurements": "This method missed its check: for six elements, differences between mean shifts were 0.32 V off, where 0.25 was allowed and predicting no change gives 0.44. That supports a large change's direction, and not its size. The other quantities are unchecked. No measured shift was compared for Ba.", "limits": "There is no silicon channel, gate metal or fixed charge, and the layer was put at the interface by hand. The potentials have no explicit long-range electrostatics. PET-MAD's energies favour large dipoles more than r²SCAN's do, so it probably exaggerates differences between layers. The slab's free faces can set its gap. The melt's height is fixed by an assumed volume for each oxide, which the added thickness mostly repeats.", "note": "This is one small glass. Its step scatters from glass to glass by 0.6 to 1.2 V, depending on the layer, so only the mean of many is a prediction. A state's shares are as the DFT code divides it among the atoms, and another division would give other shares.", "zero_of_the_shifts": "The blank only adds HfO₂ to HfO₂, which should shift nothing, yet its vacuum step lies 0.26 ± 0.05 V from that of the stack with no layer, for an unknown cause. So the zero of these shifts is unsure by about that much, and those from the blank were mostly more negative than the measured ones.", "threshold_shift_of_all_cells_V": {"mean": -1.329, "standard_error": 0.079, "cells": 126, "mean_from_the_stack_with_no_layer": -1.066}, "r2SCAN": {"vacuum_step_hafnia_less_silica_eV": -0.178, "slab_gap_eV": 3.443, "highest_filled_state_shares": {"O": 0.9, "Si": 0.0, "Hf": 0.0, "Ba": 0.1}, "lowest_empty_state_shares": {"O": 0.55, "Si": 0.03, "Hf": 0.06, "Ba": 0.36}, "threshold_shift_V": -1.75, "largest_force_left_eV_per_angstrom": 0.079, "dopants": {"Ba": {"effective_coordination_number": 4.92, "oxygen_bond_angstrom": 2.657, "share_of_its_oxygens_on_Si": 0.54, "share_of_its_oxygens_on_Hf": 0.46}}, "Si_O_Si_bridges": 44, "oxygens_on_one_Si": 9, "O_O_bonds": 0}, "structure_from_the_learned_potentials": {"cell_angstrom": [10.5, 10.5, 30.0], "elements": "O O O O Si O O Si Si Si O O Si O O O O Si Si O O O O O Si Si O Si O O O O O Si Si Si O Si Si Si Si O O O O O O Si O O O O O O O O O O Si Si Si O O Si O O Si O O O Si O O O O O Hf O O Hf O O O O Hf O O O O O O O Hf O Hf O Hf O O Hf O O Hf Hf Hf Hf O Hf Hf O O Hf O O Hf O O O O O O Hf Hf O Hf O O O O O Hf Hf Hf O O Hf O Hf O O Hf O O O O O O O O Ba Ba Ba Ba Ba Ba O O Ba Ba O", "tags": "1011010000011000100100010110010101111111100011011001010111101110100100012111122221221221111122111222111211122112121221212111211212122222122112221111111111111111", "positions_angstrom": [[1.334, 5.432, 10.846], [8.428, 9.501, 7.631], [1.339, 2.318, 9.748], [9.76, 5.395, 12.548], [6.46, 1.243, 6.155], [7.046, 5.325, 11.547], [7.334, 5.438, 5.872], [0.918, 10.482, 6.669], [5.293, 10.36, 8.4], [8.407, 6.592, 6.33], [3.147, 2.494, 6.238], [3.004, 7.552, 17.316], [8.655, 5.722, 11.304], [2.041, 4.934, 6.208], [6.105, 4.55, 8.122], [6.341, 0.931, 7.747], [5.389, 0.138, 9.99], [0.314, 2.493, 8.482], [7.405, 8.448, 8.327], [4.784, 9.706, 13.909], [0.814, 1.424, 7.392], [8.409, 8.034, 5.5], [5.873, 8.886, 7.938], [4.752, 5.299, 10.264], [0.693, 5.272, 7.076], [7.086, 8.302, 11.388], [5.466, 1.307, 12.319], [3.574, 0.929, 6.283], [9.287, 2.164, 8.875], [5.052, 2.739, 9.994], [3.861, 0.274, 7.759], [6.958, 9.628, 12.318], [2.281, 0.068, 5.771], [1.194, 9.382, 9.452], [0.894, 5.196, 12.395], [0.456, 2.232, 12.768], [4.718, 5.821, 12.889], [0.636, 6.46, 9.808], [8.784, 2.636, 10.392], [2.09, 6.223, 17.502], [5.988, 0.076, 13.353], [7.872, 6.982, 7.822], [10.147, 10.115, 5.721], [5.003, 0.852, 5.485], [9.561, 6.502, 10.099], [1.265, 7.948, 10.159], [0.218, 3.897, 7.741], [5.831, 1.527, 10.749], [2.486, 10.28, 10.014], [9.927, 5.966, 6.305], [1.153, 6.205, 8.304], [2.868, 5.42, 18.705], [7.592, 0.254, 5.495], [7.022, 0.624, 14.469], [3.555, 4.084, 8.249], [8.26, 7.382, 12.037], [5.651, 7.562, 11.25], [1.236, 3.648, 12.836], [1.446, 0.929, 10.572], [6.264, 4.364, 6.49], [5.54, 5.934, 11.543], [0.153, 10.397, 10.257], [8.854, 4.214, 10.472], [4.898, 4.13, 9.162], [9.769, 2.118, 11.641], [6.743, 2.852, 6.04], [3.355, 4.049, 6.623], [1.599, 1.178, 12.151], [0.94, 9.397, 7.873], [4.732, 4.597, 5.935], [8.635, 9.6, 6.022], [7.595, 8.687, 9.903], [4.416, 9.569, 22.7], [8.224, 9.575, 18.925], [0.577, 0.858, 20.583], [8.214, 2.58, 18.887], [9.404, 4.251, 19.008], [7.185, 0.822, 24.459], [1.887, 9.567, 22.493], [0.645, 2.569, 24.082], [7.185, 7.825, 24.471], [8.386, 6.085, 18.955], [7.185, 4.318, 24.466], [4.742, 4.323, 24.508], [4.302, 0.82, 19.293], [4.742, 7.817, 24.51], [4.421, 2.571, 22.695], [8.272, 7.847, 20.827], [0.255, 9.598, 18.846], [8.235, 4.282, 20.838], [5.418, 6.232, 18.711], [0.71, 6.5, 18.379], [5.89, 2.57, 24.088], [9.664, 9.568, 22.702], [4.555, 4.159, 18.596], [0.529, 7.765, 20.571], [6.889, 2.534, 20.406], [4.743, 0.822, 24.51], [7.136, 6.078, 22.51], [5.889, 9.569, 24.091], [9.37, 4.249, 16.98], [3.089, 7.74, 20.646], [9.562, 0.832, 19.08], [0.64, 6.07, 24.084], [1.7, 2.653, 20.352], [1.596, 9.585, 20.383], [3.076, 2.506, 18.794], [3.302, 7.819, 22.979], [5.885, 6.07, 24.091], [2.967, 4.307, 20.917], [10.5, 1.695, 14.173], [8.549, 7.821, 22.993], [5.795, 4.277, 20.263], [7.135, 9.571, 22.506], [6.867, 6.1, 20.328], [4.419, 6.071, 22.691], [9.997, 4.323, 24.513], [9.424, 0.841, 17.062], [1.938, 7.822, 24.458], [8.284, 0.835, 20.827], [9.665, 6.073, 22.698], [1.707, 6.023, 20.416], [6.91, 9.547, 20.432], [3.059, 0.89, 20.882], [3.305, 4.32, 22.976], [5.755, 7.871, 20.57], [5.635, 2.263, 18.65], [1.892, 2.572, 22.493], [5.503, 9.604, 18.653], [1.938, 4.316, 24.451], [4.324, 7.938, 19.018], [3.307, 0.82, 22.977], [8.553, 4.322, 22.991], [9.998, 0.821, 24.511], [9.668, 2.573, 22.699], [0.644, 9.567, 24.083], [0.276, 2.578, 18.818], [8.555, 0.821, 22.988], [1.938, 0.817, 24.447], [1.818, 5.325, 16.214], [9.555, 7.867, 19.011], [1.889, 6.076, 22.498], [9.996, 7.818, 24.515], [7.14, 2.575, 22.504], [5.734, 0.767, 20.714], [0.453, 4.474, 20.365], [4.987, 4.08, 16.714], [7.408, 1.846, 10.647], [1.703, 6.074, 13.422], [3.002, 8.272, 12.847], [9.554, 9.92, 12.936], [7.324, 2.696, 16.402], [0.767, 2.784, 16.398], [3.66, 4.47, 14.527], [10.075, 6.427, 15.163], [0.675, 8.692, 14.258], [2.976, 9.761, 18.873], [7.37, 9.478, 16.556], [1.15, 9.589, 16.457], [9.381, 8.05, 16.979]]}, "structure_after_r2SCAN": {"cell_angstrom": [10.5, 10.5, 30.0], "elements": "O O O O Si O O Si Si Si O O Si O O O O Si Si O O O O O Si Si O Si O O O O O Si Si Si O Si Si Si Si O O O O O O Si O O O O O O O O O O Si Si Si O O Si O O Si O O O Si O O O O O Hf O O Hf O O O O Hf O O O O O O O Hf O Hf O Hf O O Hf O O Hf Hf Hf Hf O Hf Hf O O Hf O O Hf O O O O O O Hf Hf O Hf O O O O O Hf Hf Hf O O Hf O Hf O O Hf O O O O O O O O Ba Ba Ba Ba Ba Ba O O Ba Ba O", "tags": "1011010000011000100100010110010101111111100011011001010111101110100100012111122221221221111122111222111211122112121221212111211212122222122112221111111111111111", "positions_angstrom": [[1.266, 5.395, 10.818], [8.428, 9.501, 7.631], [1.346, 2.316, 9.738], [9.684, 5.344, 12.504], [6.46, 1.243, 6.155], [6.986, 5.303, 11.569], [7.334, 5.438, 5.872], [0.918, 10.482, 6.669], [5.293, 10.36, 8.4], [8.407, 6.592, 6.33], [3.147, 2.494, 6.238], [2.754, 7.435, 17.215], [8.587, 5.71, 11.275], [2.041, 4.934, 6.208], [6.105, 4.55, 8.122], [6.341, 0.931, 7.747], [5.374, 0.129, 9.982], [0.314, 2.493, 8.482], [7.405, 8.448, 8.327], [4.694, 9.752, 13.915], [0.814, 1.424, 7.392], [8.409, 8.034, 5.5], [5.873, 8.886, 7.938], [4.708, 5.274, 10.272], [0.693, 5.272, 7.076], [7.032, 8.287, 11.359], [5.408, 1.315, 12.284], [3.574, 0.929, 6.283], [9.287, 2.164, 8.875], [5.061, 2.729, 9.961], [3.861, 0.274, 7.759], [6.846, 9.595, 12.293], [2.281, 0.068, 5.771], [1.175, 9.378, 9.457], [0.819, 5.185, 12.369], [0.429, 2.222, 12.749], [4.672, 5.864, 12.898], [0.592, 6.451, 9.798], [8.753, 2.633, 10.375], [1.811, 6.129, 17.397], [5.906, 0.08, 13.312], [7.872, 6.982, 7.822], [10.147, 10.115, 5.721], [5.003, 0.852, 5.485], [9.514, 6.489, 10.069], [1.218, 7.939, 10.155], [0.218, 3.897, 7.741], [5.817, 1.519, 10.73], [2.473, 10.265, 10.012], [9.927, 5.966, 6.305], [1.153, 6.205, 8.304], [2.527, 5.264, 18.581], [7.592, 0.254, 5.495], [6.974, 0.629, 14.387], [3.555, 4.084, 8.249], [8.198, 7.357, 12.007], [5.614, 7.537, 11.171], [1.183, 3.647, 12.825], [1.441, 0.926, 10.562], [6.264, 4.364, 6.49], [5.485, 5.933, 11.547], [0.138, 10.408, 10.242], [8.756, 4.214, 10.415], [4.898, 4.13, 9.162], [9.752, 2.14, 11.614], [6.743, 2.852, 6.04], [3.355, 4.049, 6.623], [1.588, 1.185, 12.136], [0.94, 9.397, 7.873], [4.732, 4.597, 5.935], [8.635, 9.6, 6.022], [7.59, 8.702, 9.898], [4.102, 9.47, 22.59], [7.93, 9.484, 18.814], [0.272, 0.752, 20.482], [7.916, 2.492, 18.772], [9.103, 4.159, 18.921], [6.871, 0.724, 24.35], [1.574, 9.469, 22.384], [0.331, 2.471, 23.972], [6.871, 7.727, 24.361], [8.075, 5.993, 18.843], [6.871, 4.22, 24.356], [4.428, 4.225, 24.398], [4.007, 0.725, 19.193], [4.428, 7.719, 24.401], [4.107, 2.473, 22.585], [7.962, 7.755, 20.709], [-0.046, 9.497, 18.755], [7.929, 4.19, 20.727], [5.09, 6.126, 18.633], [0.43, 6.454, 18.24], [5.576, 2.471, 23.978], [9.35, 9.47, 22.593], [4.253, 4.061, 18.523], [0.211, 7.655, 20.464], [6.586, 2.438, 20.3], [4.429, 0.723, 24.401], [6.822, 5.98, 22.401], [5.575, 9.47, 23.982], [9.133, 4.182, 16.886], [2.777, 7.646, 20.528], [9.268, 0.739, 18.987], [0.326, 5.971, 23.974], [1.404, 2.552, 20.255], [1.295, 9.478, 20.281], [2.762, 2.396, 18.668], [2.988, 7.721, 22.87], [5.571, 5.972, 23.982], [2.67, 4.201, 20.796], [10.462, 1.66, 14.137], [8.235, 7.723, 22.883], [5.496, 4.183, 20.175], [6.821, 9.472, 22.397], [6.561, 6.007, 20.227], [4.105, 5.973, 22.582], [9.684, 4.225, 24.403], [9.17, 0.749, 16.965], [1.624, 7.724, 24.348], [7.975, 0.741, 20.712], [9.351, 5.975, 22.589], [1.404, 5.928, 20.31], [6.609, 9.461, 20.324], [2.75, 0.795, 20.766], [2.991, 4.222, 22.866], [5.446, 7.788, 20.468], [5.332, 2.176, 18.559], [1.578, 2.474, 22.384], [5.213, 9.521, 18.544], [1.625, 4.218, 24.341], [4.038, 7.863, 18.93], [2.993, 0.721, 22.867], [8.239, 4.223, 22.881], [9.684, 0.723, 24.401], [9.354, 2.475, 22.589], [0.33, 9.469, 23.974], [-0.029, 2.493, 18.753], [8.242, 0.722, 22.878], [1.624, 0.719, 24.338], [1.544, 5.251, 16.092], [9.247, 7.778, 18.907], [1.575, 5.978, 22.388], [9.682, 7.719, 24.405], [6.827, 2.477, 22.395], [5.422, 0.671, 20.617], [0.144, 4.404, 20.265], [4.709, 4.008, 16.641], [7.401, 1.805, 10.644], [1.609, 6.091, 13.376], [2.869, 8.281, 12.87], [9.428, 9.965, 12.95], [7.099, 2.649, 16.303], [0.606, 2.738, 16.395], [3.484, 4.476, 14.483], [9.837, 6.343, 15.132], [0.55, 8.688, 14.159], [2.675, 9.664, 18.76], [7.097, 9.42, 16.448], [0.899, 9.543, 16.421], [9.087, 7.983, 16.854]]}, "run_times": ["melt and quench of 2 cells with the learned potential PET-MAD, 64 runs (160 atoms): 2,282 to 7,462 s each on 4 vCPUs (AMD EPYC, Intel Xeon).", "r²SCAN relaxation, 126 runs (160 atoms): 100 to 864 s each on 16 vCPUs (AMD EPYC, Intel Xeon).", "HSE06 single point, 4 runs (160 atoms): 441 to 710 s each on 16 vCPUs (AMD EPYC, Intel Xeon)."]}